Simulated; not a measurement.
{"formula": "Ti6Si2B", "space_group": "P-62m", "property": "dilute substitutional solute", "of": {"solute": "Al"}, "method": {"name": "r²SCAN supercell, relaxed in a fixed cell and corrected for its strain", "program": "dft", "known_error": "In pure non-magnetic metals, plain r²SCAN missed 22 measured heats of solution by 0.13 eV on average and up to 0.5, 32 changes of volume by 0.6 Å³ and up to 3.8, with transition metals' the worst, and 18 bindings with a vacancy by 0.07 eV and up to 0.2, and all three heats at saturation were 0.3 to 0.7 eV too high; no compound was checked."}, "notes": ["One atom of Al took the place of one of Si or Ti or B in a supercell of 54 atoms that repeats every 9.5 Å, and the atoms were relaxed in the fixed cell. Each of four unlike sites was calculated.", "An element's sites are numbered in the order in which the structure lists them."], "structure": {"cell": {"a": 6.771, "c": 3.305}, "sites": [["Ti", "3f", 0.2386, 0, 0], ["Ti", "3g", 0.5998, 0, 0.5], ["Si", "2c", "1/3", "2/3", 0], ["B", "1b", 0, 0, 0.5]], "relaxed_in": "r²SCAN", "starting_structure": "a measured one from the Crystallography Open Database"}, "values": {"replaces": "Si", "heat_of_solution_from_its_element_eV": -0.7, "chemical_potential_of_the_replaced_atom_for_that_heat_from_its_element_eV": -2.23, "heat_of_solution_at_saturation_eV": 0.43, "change_of_volume_Å3_per_solute_atom": 4.3}, "ground_state": {"method": "r²SCAN", "program": "dft", "energy_above_hull_meV_per_atom": 0, "magnetic_order": "none"}, "notes_on_the_results": {"notes": ["Its heat of solution on Si is −0.70 eV, counted from fcc Al (space group Fm-3m), so dissolving it gives off heat. That is for the growth of the host that favours the solute most, with a chemical potential, counted from the element at 0 K, of −2.23 eV for Si, in equilibrium with elemental Ti and solid TiB from the Materials Project. The heat would be 0.18 eV on Ti1, 0.23 eV on B and 1.20 eV on Ti2, in the growth that favours each. So those differences needn't be site preferences. The Al prefers the site of Si to that of Ti1 by 0.99 eV where the host is grown poorest in Si, the site of Si to that of Ti1 by 0.60 eV where it is poorest in Ti, and the site of Si to that of B by 0.84 eV where it is poorest in B. At saturation the heat on Si is 0.43 eV, with chemical potentials, counted from the elements at 0 K, of −0.85 eV for Al and −1.95 eV for Si, in equilibrium with solid TiB from the Materials Project, solid Ti₃Al from the Materials Project and solid Ti₅Si₃ from the Materials Project. The higher the heat at saturation, the less dissolves.", "With the Al on Si, relaxing moves the nearest atoms: 9 Ti by 0.05 Å outwards. The Al stays on the site, and as nearest neighbours has 9 Ti at 2.70 Å. By the cell's stress and the host's bulk modulus, each atom of Al would swell the crystal by 4.3 Å³, or 30% of a mean atom's volume. This state has no moments, and no run started with one on the solute.", "On Ti1 the Al would change the volume by −3.1 Å³, and has 2 B at 2.32 Å and 2 Si at 2.67 Å. On B it would change the volume by +13.2 Å³, and has 9 Ti at 2.49 to 2.75 Å. On Ti2 it would change the volume by −0.6 Å³, and has 4 Si at 2.67 Å, 6 Ti at 2.84 to 2.93 Å and 1 B at 3.02 Å.", "No site between the atoms was calculated. Each cell was relaxed again after the Al had been pushed 0.3 Å off its place, so that no symmetry could hold it. That gained no more than 0.02 eV. A lower form may still have been missed. Zero-point motion and the entropy of vibrations are left out."]}, "run_times": {"this_property": ["Choice of a supercell: 3 s on 16 vCPUs (AMD EPYC).", "r²SCAN single point, 11 runs: from 26 s (9 atoms, 1,050 k-points) to 1.9 min (54 atoms, 175 k-points) on 16 vCPUs (AMD EPYC), summing to 11 min.", "r²SCAN relaxation in a fixed cell, 12 runs (54 atoms, 3×3×3 k-mesh): from 29 s to 98 s (both of those: 5 steps) on 16 vCPUs, summing to 9.8 min.", "Together these used 5.5 vCPU-hours.", "Its runs, timed or not, include those on the perfect crystal, but not any shared ones behind its elements' energies and its competing phases."]}}